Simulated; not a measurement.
{"material": "amorphous In₅₃Ga₃₇Si₁₀ oxide", "family": "amorphous oxide semiconductors", "design": {"base": "In", "second": "Ga", "second_percent": 37, "third": "Si", "third_percent": 10, "fourth": null, "fourth_percent": 0}, "nominal_atomic_percent": {"Ga": 14.51, "In": 20.78, "O": 60.78, "Si": 3.92}, "method": "One cell of this glass, which learned potentials quenched from the melt and DFT then relaxed. One cell's values scatter about the glass's. Springs kept the hot anions from pairing. So fast a quench leaves more disorder than a real glass has, and the composition may really crystallise or unmix. VASP then calculated the cells in r²SCAN+rVV10 at one k-point, without spin. A cell counts as relaxed if no force is over 0.15 eV/Å. A learned potential proposes how the ions follow a strain or a field, and directions in which it slides are pinned. That can leave one cell's modulus a fifth too high. The moduli are Voigt's averages, an upper bound. Neighbours are counted within 1.32 times the cation's usual distance to its three nearest anions, and their means are over the cations. The mean bond length averages each kind of bond's median. The formation energy is from the elements' crystals and molecules, whose runs had their own cutoff and k-meshes, with no correction. The electrons' responses are plain r²SCAN's. ε∞ is from our DFT code, by perturbation theory on a 3×3×3 mesh, with the cells as VASP had relaxed them. The ions' part of κ is VASP's, with Born charges from a finite field at one k-point. The spectrum is VASP's, of independent electrons on a 3×3×3 mesh, with the empty bands raised by HSE06's shift. Tauc's line is fitted where α is 30,000 to 200,000 per cm, and no gap is given where it ends well below the cells' lowest transitions. The index is at 633 nm, from our DFT code's ε∞, with that spectrum's dispersion.", "check_against_measurements": {"summary": "Against measurements on dense films and bulk glasses of oxides and oxynitrides, this method's mean error, and its root-mean-square error in a change, were: density 1% low and 5% (45 cases); Young's modulus 18% low and 21% (29 cases); index 1% high and 3% (34 cases); dielectric constant κ 3% low and 37% (76 cases); Tauc gap 13% low and 23% (31 cases, and 1 with no value). Over amorphous materials of all sorts, they were 1% high and 2% for 50 bond lengths, and 1% high and 13% for 53 coordination numbers. No formation energy or thermal conductivity was compared. Those cases had ε∞ from VASP's finite field at one k-point, so the index and κ with our DFT code's ε∞ haven't been compared with measurements.", "properties": {"density": {"bar": "met", "least_change_taken_as_resolved": "12%"}, "Young's modulus": {"bar": "missed, with an error in a change of 21% (23% among films), against a bar of 11% and 64% for predicting no change", "least_change_taken_as_resolved": "26%"}, "refractive index": {"bar": "missed, with an error in a change of 4.1% among films, against a bar of 3.5% and 19% for predicting no change", "least_change_taken_as_resolved": "7%"}, "dielectric constant κ": {"bar": "missed, with an error in a change of 37% (45% among films), against a bar of 15% and 90% for predicting no change", "least_change_taken_as_resolved": "57%"}, "mean bond length": {"bar": "missed, with an error in a change of 2.7% among films, against a bar of 2% and 22% for predicting no change", "least_change_taken_as_resolved": "4%"}, "mean coordination number": {"bar": "missed, with an error in a change of 13% (15% among films), against a bar of 10% and 69% for predicting no change", "least_change_taken_as_resolved": "17%"}}}, "atoms_in_the_cell": {"Ga": 15, "In": 21, "O": 62, "Si": 4}, "density_g_per_cm3": 5.92, "youngs_modulus_gpa": 106.457, "mean_coordination": 5.15, "mean_bond_length_angstrom": 2.026, "formation_energy_ev_per_atom": -1.994, "static_dielectric_constant": 13.597, "refractive_index": 2.024, "bulk_modulus_gpa": 102.632, "shear_modulus_gpa": 40.108, "electronic_dielectric_constant": 3.932, "hse06_gap_between_levels_at_gamma_ev": 2.597, "failures": [], "structure_from_the_learned_potential": {"cubic_cell_side_angstrom": 10.872, "positions_angstrom": {"Ga": [[3.527, 4.104, 0.023], [8.137, 2.139, 8.485], [8.999, 3.108, 0.72], [7.185, 0.258, 2.472], [10.314, 8.123, 10.386], [0.01, 10.703, 8.286], [0.316, 2.635, 10.176], [5.376, 9.135, 6.807], [5.225, 3.322, 8.105], [1.004, 9.781, 4.759], [7.127, 3.97, 6.127], [2.734, 1.806, 8.921], [10.386, 0.962, 2.339], [8.098, 9.143, 6.313], [4.093, 3.855, 4.832]], "In": [[3.15, 6.951, 5.606], [6.365, 7.703, 3.616], [9.975, 1.125, 5.781], [6.461, 3.369, 2.503], [1.979, 10.827, 0.396], [9.3, 6.349, 5.22], [5.488, 1.154, 10.778], [0.657, 5.201, 1.971], [3.071, 2.218, 2.268], [10.037, 5.066, 8.986], [3.877, 5.956, 2.359], [7.39, 6.269, 0.259], [4.027, 9.837, 2.971], [4.824, 8.213, 0.255], [3.38, 0.809, 5.914], [7.764, 9.845, 9.814], [6.849, 6.734, 7.937], [1.344, 4.238, 6.713], [9.454, 8.571, 2.336], [0.532, 7.539, 7.378], [3.744, 6.365, 8.882]], "O": [[7.956, 3.987, 4.36], [2.265, 6.192, 7.43], [5.523, 0.196, 6.011], [0.202, 6.865, 9.333], [7.019, 9.005, 7.91], [9.479, 1.032, 7.774], [3.207, 10.824, 9.59], [4.802, 3.092, 0.98], [1.369, 1.03, 2.008], [5.835, 6.934, 1.674], [2.337, 2.684, 10.557], [5.237, 3.77, 6.265], [0.956, 0.991, 9.407], [3.508, 5.961, 0.223], [7.771, 4.437, 1.221], [8.895, 10.548, 2.196], [4.815, 7.274, 7.107], [7.088, 1.705, 1.321], [10.357, 3.119, 5.361], [5.807, 6.836, 9.766], [10.718, 0.291, 4.073], [9.564, 2.659, 2.788], [7.521, 5.785, 6.236], [9.587, 8.176, 6.295], [0.603, 8.95, 3.016], [7.511, 2.104, 6.288], [5.976, 9.898, 0.011], [10.071, 1.577, 0.54], [2.797, 10.333, 4.487], [6.561, 8.495, 5.513], [10.801, 7.143, 1.309], [3.972, 0.495, 1.442], [9.72, 9.504, 9.197], [2.616, 2.305, 7.115], [0.789, 9.126, 0.459], [4.648, 1.811, 8.917], [5.137, 4.647, 3.505], [1.963, 6.763, 2.554], [9.159, 3.179, 9.641], [8.141, 10.733, 5.408], [8.351, 6.195, 9.275], [7.19, 0.931, 9.45], [3.674, 2.171, 4.278], [2.532, 4.198, 2.016], [8.401, 7.355, 3.593], [4.077, 4.364, 9.055], [0.703, 3.717, 8.612], [3.523, 8.322, 9.49], [4.274, 7.546, 3.905], [10.514, 5.594, 6.772], [1.413, 8.1, 5.551], [7.03, 3.706, 8.12], [6.648, 1.434, 3.879], [1.357, 9.26, 8.436], [10.634, 4.215, 0.414], [2.629, 4.9, 5.119], [10.26, 5.094, 3.68], [8.538, 8.184, 0.378], [3.69, 9.828, 7.229], [6.083, 9.7, 2.872], [0.683, 10.774, 6.47], [2.978, 8.795, 1.473]], "Si": [[6.861, 0.907, 5.406], [9.545, 3.665, 4.054], [1.355, 8.12, 1.783], [2.921, 9.539, 8.643]]}}, "structure_relaxed_by_dft": {"cubic_cell_side_angstrom": 10.856, "positions_angstrom": {"Ga": [[3.51, 4.105, 0.051], [8.11, 2.135, 8.443], [8.938, 3.055, 0.703], [7.175, 0.261, 2.461], [10.304, 8.104, 10.367], [0.02, 10.687, 8.268], [0.313, 2.627, 10.173], [5.371, 9.127, 6.797], [5.208, 3.332, 8.092], [1.005, 9.752, 4.748], [7.111, 3.99, 6.112], [2.727, 1.819, 8.906], [10.371, 0.948, 2.331], [8.093, 9.141, 6.314], [4.072, 3.848, 4.822]], "In": [[3.15, 6.94, 5.599], [6.363, 7.681, 3.618], [9.976, 1.123, 5.767], [6.446, 3.375, 2.499], [1.967, 10.817, 0.392], [9.31, 6.356, 5.208], [5.475, 1.15, 10.755], [0.65, 5.187, 1.961], [3.066, 2.205, 2.268], [10.021, 5.05, 8.987], [3.869, 5.961, 2.367], [7.383, 6.259, 0.262], [4.026, 9.814, 2.969], [4.823, 8.203, 0.261], [3.333, 0.797, 5.915], [7.763, 9.837, 9.807], [6.84, 6.718, 7.933], [1.348, 4.231, 6.71], [9.441, 8.553, 2.325], [0.531, 7.522, 7.375], [3.735, 6.354, 8.871]], "O": [[7.937, 3.977, 4.343], [2.262, 6.174, 7.419], [5.505, 0.202, 6.004], [0.222, 6.835, 9.326], [7.008, 8.995, 7.909], [9.458, 1.011, 7.751], [3.216, 10.81, 9.584], [4.808, 3.082, 0.98], [1.369, 1.023, 2.018], [5.831, 6.92, 1.682], [2.333, 2.662, 10.569], [5.22, 3.795, 6.255], [0.962, 0.987, 9.389], [3.485, 5.974, 0.234], [7.749, 4.434, 1.216], [8.883, 10.526, 2.184], [4.814, 7.254, 7.093], [7.112, 1.722, 1.299], [10.35, 3.114, 5.35], [5.798, 6.812, 9.757], [10.686, 0.265, 4.069], [9.549, 2.645, 2.782], [7.522, 5.807, 6.213], [9.604, 8.194, 6.268], [0.599, 8.927, 3.012], [7.487, 2.114, 6.296], [5.975, 9.887, 0.015], [10.057, 1.541, 0.522], [2.794, 10.309, 4.474], [6.558, 8.494, 5.496], [10.793, 7.12, 1.296], [3.973, 0.486, 1.439], [9.706, 9.478, 9.165], [2.615, 2.337, 7.096], [0.784, 9.119, 0.46], [4.645, 1.803, 8.891], [5.127, 4.652, 3.503], [1.955, 6.744, 2.573], [9.13, 3.165, 9.612], [8.127, 10.734, 5.395], [8.354, 6.205, 9.267], [7.174, 0.932, 9.435], [3.647, 2.157, 4.28], [2.53, 4.187, 2.004], [8.399, 7.338, 3.586], [4.046, 4.352, 9.059], [0.713, 3.709, 8.612], [3.531, 8.31, 9.477], [4.269, 7.55, 3.907], [10.491, 5.575, 6.771], [1.411, 8.08, 5.549], [7.016, 3.745, 8.112], [6.63, 1.45, 3.868], [1.355, 9.239, 8.43], [10.598, 4.196, 0.415], [2.607, 4.902, 5.097], [10.247, 5.089, 3.675], [8.523, 8.177, 0.374], [3.675, 9.805, 7.215], [6.084, 9.679, 2.87], [0.756, 10.803, 6.459], [2.975, 8.765, 1.472]], "Si": [[6.842, 0.917, 5.398], [9.53, 3.661, 4.043], [1.36, 8.1, 1.78], [2.919, 9.528, 8.637]]}}, "run_times": ["r²SCAN response to a field in our DFT code, 4 runs (97 to 102 atoms): 28 to 30 s each on one H100."]}